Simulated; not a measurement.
{"formula": "C20H16N4O4", "space_group": "P-1", "property": "Bader charges", "method": {"name": "r²SCAN+rVV10, with Bader's analysis of the density", "program": "our DFT code", "known_error": "In our tests on over 100 crystals, our DFT code's and VASP's mean charges of an element differed by 0.01 e in the median, and by about 0.3 e at most, in perchlorates, where our DFT code's match a calculation with all the electrons."}, "notes": ["Sites are numbered by element in the order of the structure's list, and are given only where an element's atoms differ by 0.05 e or more.", "A Bader charge is not an oxidation state: in a salt it's usually smaller, and in an alloy it also counts how the atoms share the space.", "Our own script averages the atoms' charges, and gives any maximum of the density on a bond between two like atoms of a non-metal or metalloid to those atoms."], "caution": "The crystal's structure or ground state is in some doubt; see the notes after the results.", "values": {"mean_charges_e": {"C": 0.36, "H": 0.21, "O": -1.26, "N": -1.37}, "charges_of_unlike_sites_e": {"C1": 0.4, "C2": -0.03, "C3": -0.01, "C4": 1.08, "C5": 0.46, "C6": -0.02, "C7": 0.86, "C8": 0.87, "C9": -0.04, "C10": 0.01, "H1": 0.56, "H2": 0.55, "H3": 0.03, "H4": 0.11, "H5": 0.15, "H6": 0.06, "H7": 0.17, "H8": 0.06}, "mean_basin_volumes_Å3": {"C": 9.5, "H": 4.9, "O": 17.4, "N": 13.1}}, "structure": {"cell": {"a": 3.72, "b": 8.952, "c": 12.06, "alpha": 87.01, "beta": 81.76, "gamma": 79.51}, "sites": [["C", "2i", 0.0189, 0.4177, 0.4031], ["C", "2i", 0.0796, 0.6457, 0.4912], ["C", "2i", 0.0964, 0.565, 0.395], ["C", "2i", 0.1753, 0.1966, 0.2827], ["C", "2i", 0.2763, 0.9985, 0.1521], ["C", "2i", 0.3776, 0.0964, 0.355], ["C", "2i", 0.3738, 0.6126, 0.9928], ["C", "2i", 0.4199, 0.478, 0.9244], ["C", "2i", 0.4775, 0.0501, 0.6769], ["C", "2i", 0.4719, 0.8972, 0.2201], ["H", "2i", 0.0164, 0.7912, 0.8773], ["H", "2i", 0.0904, 0.5886, 0.7608], ["H", "2i", 0.1544, 0.7577, 0.4839], ["H", "2i", 0.1814, 0.6128, 0.313], ["H", "2i", 0.2221, 0.9677, 0.0713], ["H", "2i", 0.3143, 0.1256, 0.6224], ["H", "2i", 0.4183, 0.2181, 0.8062], ["H", "2i", 0.4257, 0.1384, 0.433], ["O", "2i", 0.2188, 0.7481, 0.9818], ["O", "2i", 0.3204, 0.4545, 0.833], ["N", "2i", 0.0247, 0.3422, 0.3031], ["N", "2i", 0.1353, 0.1419, 0.1831]], "relaxed_in": "r²SCAN+rVV10", "starting_structure": "a measured one from the Crystallography Open Database"}, "ground_state": {"method": "r²SCAN+rVV10", "program": "our DFT code", "energy_above_hull_meV_per_atom": 234, "magnetic_order": "none"}, "notes_on_the_results": {"notes": ["The remaining notes are on the crystal's structure and ground state.", "In our tests on crystals of molecules, so narrow a gap in r²SCAN+rVV10 was typically 25 to 40% narrower than HSE06's, which may itself be too narrow."]}, "run_times": {"this_property": ["Our DFT code, r²SCAN+rVV10 single point with Bader charges (44 atoms, 108 k-points): 25 s on 16 vCPUs (AMD EPYC)."]}}